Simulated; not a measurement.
{"property": "XPS core-level shifts at a defect", "host": "hexagonal La₂O₃", "formula": "La2O3", "space_group": "P-3m1", "defect": "Al on a site of La next to Ge on a site of La", "symbol": "Al_La–Ge_La(-1)", "charge": -1, "series": ["Core-level shifts of Ge in hexagonal La₂O₃", "Core-level shifts of Al in hexagonal La₂O₃", "Core-level shifts of the host's atoms around a guest on a site of La next to Ge on a site of La in hexagonal La₂O₃"], "method": "Every value is calculated by DFT, and not measured, in the plane-wave PAW program VASP 6.6.1. The cell has 120 sites, on a lattice from r²SCAN in our DFT code, with one mean-value k-point, a cutoff of 410 eV, a finer grid for the density than usual and the PAW files Al_GW, Ge_d_GW, La and O. The start is the lowest state of this charge in an earlier search of many sites, shapes and spins, in r²SCAN and HSE06. Its relaxation is in the meta-GGA r²SCAN, as a closed shell. That state's bonds, charges and core levels are used to choose at most three atoms, within 5.5 Å of the defect. On that structure, r²SCAN, the screened hybrid HSE06 and the GGA PBEsol give each one's binding energy as the difference of two total energies (ΔSCF), without and with a whole core hole. Its electron leaves the cell, the valence electrons relax, and the atoms and the other core electrons are held. The hole has no spin, and there is no spin–orbit coupling. Such an energy holds a constant of the PAW file, so only its shift is given, from a reference in the same supercell. Our own code aligns each cell with the perfect one by its far atoms' core levels, and takes out the potential of a charged defect's images, as Kumagai and Oba's point charges (Phys. Rev. B 89, 195205) in the crystal's calculated static permittivity. Bader charges are from critic2, with the smooth valence density summed in the whole density's basins, so they can differ from all-electron ones. The warm-ups start from neutral atoms' density, which in a charged cell draws a harmless warning from VASP's mixer (BRMIX).", "definitions": "A positive shift is to a higher binding energy. It's that between two peaks of one sample, with one Fermi level, in the limit of few defects. A defect that moves the Fermi level also moves all the peaks together, which isn't counted. A charged defect's own potential is counted, with no screening by free carriers or by a nearby defect of the other sign. The initial-state part is from the Kohn–Sham core level in the ground state, and the screening part is the rest, which is negative where the electrons screen the hole better than at the reference. The final state is the one that an SCF with a closed shell reached, and there are no satellites, widths or intensities. Few atoms lie beside a dilute defect, so a shift doesn't show that its peak could be seen. A small v is a vacancy.", "lab_check": "This method missed its lab check, whose mark was a mean miss of 25%. On 36 shifts of a host's atom with one or two known bonds changed, r²SCAN's mean miss was 0.63 eV, or 56% of the measured shifts' mean size (59% in HSE06 and 52% in PBEsol). Of the 34 that were measured at 0.3 eV or more, it gave 33 the right sign and 1 almost no shift, but it gave the smaller shift of Si–H in silicon the wrong sign. All are lines of O, C, Si, Ge or As, so no metal's line was checked, and none was measured at a lone defect in a bulk crystal. They are of the same bond at a surface, at an interface or in a film, where its strain, screening and charge differ. Our shift was too large in 13 of the 14 where our defect was charged (mostly O–H), and too small in 15 of the 22 where it was neutral. On 6 shifts between two forms of a guest, mostly in heavily doped or implanted samples, r²SCAN's mean miss was 2.55 eV (89%), with every sign right. Most of that miss is from two shifts in SiO₂ between forms of opposite charge, which it made about 2.5 times too large.", "known_error": "In our tests in r²SCAN, a cell about twice as large moved 35 shifts at 16 charged defects by a mean 0.02 eV (1.5% of their mean size) and at most 0.08, and 12 shifts at 6 neutral ones by a mean 0.04 eV (6%) and at most 0.15, at a deep defect in silicon. A cutoff of 600 eV with harder PAW files for the light elements moved 20 shifts by a mean 0.01 eV (0.7%). Like atoms' core levels in the perfect cells differ by up to 0.04 eV, and mostly by under 0.01, so a shift of under 0.1 eV means little. Searching 61 defects again, with three times the random moves, found a lower state at 7 of their 183 stable charges (4%).", "notes": ["In our tests on a few gas molecules, the frozen core of this PAW file for Al put two Al 2p shifts a mean 0.15 eV (12%) off all-electron ΔSCF's in PySCF."], "lines": [{"line": "Ge 2p", "atom": "Ge1", "which": "the defect's own Ge", "neighbours_in_r²SCAN": "3 O at 1.94 to 1.98 Å", "Bader_charge_in_r²SCAN_e": 1.26, "against": "the line of Ge_La(+1) in the same crystal", "shift_eV": {"r²SCAN": -1.47, "HSE06": -1.48, "PBEsol": -1.36}, "agreement_between_methods": "The three methods agree on the sign. They span 0.12 eV, or 8% of their mean size.", "parts_in_r²SCAN_eV": {"initial_state": -1.22, "screening": -0.25}, "alignment_and_images_included_in_r²SCAN_eV": -0.31, "reference_sites_in_r²SCAN": [{"neighbours": "4 O at 1.77 to 1.82 Å", "Bader_charge_e": 2.36}]}, {"line": "Al 2p", "atom": "Al2", "which": "the defect's own Al", "neighbours_in_r²SCAN": "4 O at 1.77 to 1.83 Å", "Bader_charge_in_r²SCAN_e": 2.47, "against": "the line of Al_La(0) in the same crystal", "shift_eV": {"r²SCAN": -0.18, "HSE06": -0.18, "PBEsol": -0.18}, "agreement_between_methods": "The three methods agree on the sign. They span 0.00 eV, or 0% of their mean size.", "parts_in_r²SCAN_eV": {"initial_state": -0.17, "screening": -0.01}, "alignment_and_images_included_in_r²SCAN_eV": -0.19, "reference_sites_in_r²SCAN": [{"neighbours": "4 O at 1.79 to 1.82 Å", "Bader_charge_e": 2.47}]}, {"line": "O 1s", "atom": "O6", "which": "the O whose bonds the defect changes most, or one of several such, which is on or near a site of its own, 1.8 Å from the nearest part of the defect", "neighbours_in_r²SCAN": "1 Al at 1.83 Å, 1 Ge at 1.98 Å and 2 La at 2.57 Å", "Bader_charge_in_r²SCAN_e": -1.49, "against": "the line of O on the same kind of site in the perfect crystal", "shift_eV": {"r²SCAN": 0.69, "HSE06": 0.7, "PBEsol": 0.6}, "shift_from_the_mean_line_of_all_its_sites_eV": {"r²SCAN": 0.83, "HSE06": 0.83, "PBEsol": 0.73}, "agreement_between_methods": "The three methods agree on the sign. They span 0.10 eV, or 15% of their mean size.", "parts_in_r²SCAN_eV": {"initial_state": 0.43, "screening": 0.26}, "alignment_and_images_included_in_r²SCAN_eV": -0.34, "reference_sites_in_r²SCAN": [{"share": 0.33, "neighbours": "6 La at 2.73 Å", "Bader_charge_e": -1.44, "shift_from_the_mean_eV": -0.27}, {"is_this_atom's": true, "share": 0.67, "neighbours": "4 La at 2.37 to 2.45 Å", "Bader_charge_e": -1.37, "shift_from_the_mean_eV": 0.13}]}], "structure_in_r²SCAN": {"shape": "One Ge lies on a 7-fold site of La, with 3 O at 1.94 to 1.98 Å. One Al lies 0.75 Å from a 7-fold site of La, with 4 O at 1.77 to 1.83 Å. Those two atoms are 3.39 Å apart. Of the host's other atoms, these have drawn together: La–O from 3.68 to 2.89 Å.", "largest_force_eV_per_Å": 0.02, "triplet_above_the_closed_shell_at_this_structure_and_k_point_eV": 3.33, "nearest_and_most_shifted_atoms": {"columns": "atom, x, y and z (Å from the defect's middle), Bader charge (e), and initial-state shift (eV; Al 2p, Ge 2p, La 3d and O 1s) from its own site in the perfect crystal, or for one of the defect's own atoms from its reference", "rows": ["Ge1 0.956 0.548 -1.290 +1.26 -1.22", "Al2 -0.956 -0.548 1.290 +2.47 -0.17", "O3 0.410 0.235 2.095 -1.52 -0.27", "O4 -1.052 -2.349 1.357 -1.53 +0.01", "O5 -2.562 0.275 1.343 -1.53 +0.01", "O6 -0.614 -0.353 -0.492 -1.49 +0.43", "O7 0.889 2.264 -0.394 -1.37 +0.30", "O8 2.406 -0.367 -0.386 -1.37 +0.31", "O9 3.226 1.841 -2.597 -1.40 -0.31", "O10 -1.420 1.861 -2.682 -1.41 -0.26", "O11 0.925 -2.193 -2.631 -1.40 -0.32", "La12 -2.928 0.560 -1.143 +2.10 +0.02", "La13 -0.979 -2.809 -1.154 +2.10 +0.04", "O14 0.898 0.474 -4.803 -1.37 -0.11", "O15 -1.256 2.064 3.637 -1.40 -0.48", "La16 0.872 2.737 -4.067 +2.09 +0.09", "O17 1.162 -2.082 3.687 -1.40 -0.43", "O18 -3.376 -1.899 3.585 -1.41 -0.39", "La19 4.867 2.774 -4.094 +2.09 -0.32", "La20 -3.076 2.821 -4.138 +2.08 -0.40", "La21 0.873 -4.086 -4.138 +2.09 -0.41"]}, "references": {"Al_La(0)": "One Al lies 0.88 Å from a 7-fold site of La, with 4 O at 1.79 to 1.82 Å.", "Ge_La(+1)": "One Ge lies 0.79 Å from a 7-fold site of La, with 4 O at 1.77 to 1.82 Å."}, "primitive_cell_Å": ["3.9352 0.0000 0.0000", "-1.9676 3.4080 0.0000", "0.0000 0.0000 6.1270"], "supercell_matrix": [[2, 4, 0], [2, -2, 0], [-1, -2, -2]], "nearest_image_Å": 13.6}, "run_times": ["r²SCAN relaxation in VASP, with core levels and a triplet's single point, 3 runs (120 atoms): 2,466 to 4,041 s each on 16 vCPUs (AMD EPYC, Intel Xeon).", "r²SCAN relaxation of the perfect cell in VASP, with core levels (120 atoms): 924 s on 16 vCPUs (AMD EPYC).", "r²SCAN single point in VASP, for Bader charges, with no result: 3,294 s on 16 vCPUs (AMD EPYC).", "r²SCAN single point in VASP, and its Bader charges in critic2 (120 atoms): 334 s on 32 vCPUs (AMD EPYC).", "r²SCAN single point in VASP, and its Bader charges in critic2, 3 runs (120 atoms): 578 to 2,367 s each on 16 vCPUs (AMD EPYC).", "r²SCAN single points without a core hole and with each, in VASP, from a semilocal warm-up, 4 runs (120 atoms): 1,116 to 2,391 s each on 16 vCPUs (AMD EPYC).", "HSE06 single point without a core hole, in VASP, from a semilocal warm-up, 4 runs (120 atoms): 1,653 to 2,355 s each on 16 vCPUs (AMD EPYC).", "HSE06 single point with a core hole, in VASP, from a semilocal warm-up, 7 runs (120 atoms): 1,287 to 2,165 s each on 16 vCPUs (AMD EPYC, Intel Xeon).", "PBEsol single points without a core hole and with each, in VASP, from a semilocal warm-up, 4 runs (120 atoms): 292 to 1,022 s each on 16 vCPUs (AMD EPYC).", "PBEsol single point without a core hole, in VASP, from a semilocal warm-up (120 atoms): 240 s on 16 vCPUs (AMD EPYC)."]}